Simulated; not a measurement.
{"title": "CBr₄(g) → CBr₃* + Br*, at the two atoms of one dimer (bare In and bare P) on InP(001)-2×4 with mixed dimers", "sort": "dissociative adsorption", "process": "epitaxy on InP from the vapour, or its doping, pretreatment or contamination", "equation": "CBr₄(g) → CBr₃* + Br*", "surface": "InP(001)-2×4 with mixed dimers: one In–P dimer on a whole layer of paired In atoms. It is clean. The site is the two atoms of one dimer (In and P), which are bare. In the equation, * marks a group on the surface.", "molecules": ["carbon tetrabromide"], "series": [{"series": "dissociative adsorption, as the reaction changes (crystal: InP; face: (001)-2×4 with mixed dimers; cover of the other sites: none; at the two atoms of one dimer (bare In and bare P))", "what_changes": "the reaction", "here": "CBr₄(g) → CBr₃* + Br*"}, {"series": "dissociative adsorption, as the crystal changes (reaction: CBr₄(g) → CBr₃* + Br*; face: (001)-2×4 with mixed dimers; cover of the other sites: none; site: the two atoms of one dimer)", "what_changes": "the crystal", "here": "InP, at the two atoms of one dimer (bare In and bare P)"}, {"series": "dissociative adsorption, as the face changes (reaction: CBr₄(g) → CBr₃* + Br*; crystal: InP; cover of the other sites: none)", "what_changes": "the face", "here": "(001)-2×4 with mixed dimers, at the two atoms of one dimer (bare In and bare P)"}], "method": {"slab": "The slab has 7 atomic layers, and was built at the bulk's r²SCAN+rVV10 lattice constants. Its lowest two layers are held, as is the underside's ending of H on three dangling bonds in four. The top's reconstruction and cover were chosen, and weren't tested against others. For this record DFT relaxed all but the 56 held atoms of the slab's 124 (In₅₀P₅₀H₂₄), in a periodic cell of 16.65 by 16.65 Å at 90° (2.77 nm²) that is 27.5 Å high.", "dft": "Plane-wave PAW DFT in our DFT code, with a cutoff of 510 eV (around which the plane waves fade out), the single k-point (0.25, 0.25), Gaussian smearing of 0.02 eV and a dipole correction. Each gas is one molecule in a box, at the same cutoff. Structures were converged on r²SCAN+rVV10's own forces, to 0.03 eV/Å unless a doubt says otherwise, by our optimiser, in which a learned potential only chooses the next point. Each energy is then a single point with a search for lower electronic states, magnetic ones included. The values in HSE06-D3(BJ), rev-vdW-DF2, RPBE and ωB97M-V are such single points on r²SCAN+rVV10's structures, and not those methods' own minima or saddles. RPBE has no dispersion term, so can put a state that dispersion binds, as it does a large adsorbed molecule, far too high.", "search": "Paths were searched with the potential PET-MAD (PET-MAD-S 1.6, learned from r²SCAN without spin), with D3(BJ) added. From 2 choices of reacting atoms it relaxed 282 poses with the bonds half made, tried to climb from 3 of them to saddles, and drove the bonds from 78 other starts, and found 3 paths, repeats included. The choices were of these sorts: CBr₃ goes to the In atom and Br to the P atom; CBr₃ goes to the P atom and Br to the In atom. 2 of the lowest paths were then tried in DFT. The record gives one that runs downhill from the gas if there is one, and otherwise the lowest, preferring those without side reactions. Each saddle has a negative curvature in DFT, and was followed down on both sides. A lower path, or another reaction altogether, may exist. Any barrier between the gas and the path's start wasn't searched for in DFT.", "zero_point_terms": "They are harmonic, from the vibrations of 11 atoms at and around the reacting bonds, with all the others held. Each is for r²SCAN+rVV10's own states, and needn't suit a method whose value is between others.", "warnings": "The optimiser's points go through the program's interface for dynamics, which can warn of a trajectory's energy whenever the search jumps to an unrelated structure. A real change of electronic state at a given structure shows against its single point, and is then listed as a doubt."}, "known_errors": ["This sort of step missed our check against measurements. Against 3 measured activation energies of hydrides' and HCl's sticking on Si(001) and Ge(001), with zero-point terms added and the lowest of our mechanisms for each, r²SCAN+rVV10 was off by 0.33 eV on average (98% of their mean size), and too low in each. On the same structures the error was 0.26 eV (77%) in HSE06-D3(BJ), 0.21 eV (62%) in rev-vdW-DF2, 0.19 eV (57%) in RPBE. An apparent activation energy of sticking is only a rough measure of the saddle's energy from the gas.", "In 94 random steps of this kind, a second search with two to four times the tries found a path more than 0.1 eV lower, or one with no barrier, in 6, where barriers averaged 1.0 eV. Six slower ones hadn't ended, and neither search can find a mechanism that wasn't among its routes.", "On our structures, mostly of non-metals, VASP's single points repeated 133 of r²SCAN+rVV10's barriers to 0.008 eV on average (1% of their mean size), and 159 reaction energies to 0.012 eV (1%). A finer k-mesh moved such values by under 0.01 eV on average (under 1%), and by 0.17 eV at most.", "Energies are electronic ones, extrapolated to no smearing, with no zero-point, thermal or entropy terms and no spin–orbit coupling. They hold for this slab and coverage, and the slab's size wasn't varied for this case."], "reacting_bonds": {"site_and_mechanism": "CBr₃ goes to the In atom and Br to the P atom", "bonds_to_form": ["C125–In2", "Br126–P3"], "bonds_to_break": ["C125–Br126"]}, "outcome": "One saddle was found on the path.", "values": [{"quantity": "barrier", "definition": "The energy of the saddle less that of the adsorbed complex. The path itself starts 0.08 eV above the latter, and no barrier between those two was calculated.", "eV": {"r²SCAN+rVV10": 0.66, "HSE06-D3(BJ)": 0.79, "rev-vdW-DF2": 0.59, "RPBE": 0.46, "ωB97M-V": 0.99}, "agreement": "The slab's 4 methods with dispersion span 0.40 eV, or 61% of r²SCAN+rVV10's value.", "zero_point_term_to_add_eV": {"r²SCAN+rVV10": -0.01}}, {"quantity": "saddle's energy from the gas", "definition": "The energy of the saddle less that of the reactants apart. It's negative where the saddle lies below the gas's level.", "eV": {"r²SCAN+rVV10": -0.1, "HSE06-D3(BJ)": -0.04, "rev-vdW-DF2": -0.08, "RPBE": 0.41, "ωB97M-V": 0.48}, "agreement": "The slab's 4 methods with dispersion disagree on the sign, and span 0.58 eV. RPBE, without dispersion, has the opposite sign to r²SCAN+rVV10.", "zero_point_term_to_add_eV": {"r²SCAN+rVV10": -0.01}}, {"quantity": "reverse barrier", "definition": "The energy of the saddle less that of the path's end.", "eV": {"r²SCAN+rVV10": 1.29, "HSE06-D3(BJ)": 1.5, "rev-vdW-DF2": 1.13, "RPBE": 0.95, "ωB97M-V": 1.91}, "agreement": "The slab's 4 methods with dispersion span 0.78 eV, or 60% of r²SCAN+rVV10's value.", "zero_point_term_to_add_eV": {"r²SCAN+rVV10": -0.01}}, {"quantity": "adsorption energy", "definition": "The energy of the adsorbed complex less that of the reactants apart. It's negative where the gas binds, before it reacts. Only places near the reacting sites were searched.", "eV": {"r²SCAN+rVV10": -0.76, "HSE06-D3(BJ)": -0.83, "rev-vdW-DF2": -0.67, "RPBE": -0.05, "ωB97M-V": -0.52}, "agreement": "The slab's 4 methods with dispersion agree on the sign, and span 0.31 eV, or 41% of r²SCAN+rVV10's value. RPBE, without dispersion, has the same sign as r²SCAN+rVV10.", "zero_point_term_to_add_eV": {"r²SCAN+rVV10": 0.0}}, {"quantity": "reaction energy", "definition": "The energy of the path's end less that of the reactants apart. It's negative where the step releases energy. The product is the minimum in which this path ends, and may not be the lowest.", "eV": {"r²SCAN+rVV10": -1.39, "HSE06-D3(BJ)": -1.54, "rev-vdW-DF2": -1.21, "RPBE": -0.54, "ωB97M-V": -1.43}, "agreement": "The slab's 4 methods with dispersion agree on the sign, and span 0.33 eV, or 24% of r²SCAN+rVV10's value. RPBE, without dispersion, has the same sign as r²SCAN+rVV10.", "zero_point_term_to_add_eV": {"r²SCAN+rVV10": 0.0}}, {"quantity": "reaction energy to the lowest product found", "definition": "The same equation's energy, to the lowest product of a separate search over sites and conformers, which a learned potential proposed and DFT relaxed. No path to that product was calculated. This case's series take this value. Its route or site, before it relaxed: CBr₃ goes to the P atom and Br to the In atom. In it In2 is bonded to Br126, P3, In10 and In11; P3 is bonded to C125, In15, In14 and In2; C125 is bonded to P3, Br127, Br128 and Br129; Br126 is bonded to In2.", "eV": {"r²SCAN+rVV10": -2.77, "HSE06-D3(BJ)": -2.99, "rev-vdW-DF2": -2.48, "RPBE": -1.63, "ωB97M-V": -2.79}, "agreement": "The slab's 4 methods with dispersion agree on the sign, and span 0.51 eV, or 18% of r²SCAN+rVV10's value. RPBE, without dispersion, has the same sign as r²SCAN+rVV10."}], "rate_constants": {"about": "log₁₀ of rates in s⁻¹ over one saddle at one site, by harmonic transition-state theory. Each takes its method's energies, and r²SCAN+rVV10's quantum vibrations of the atoms that the zero-point terms cover, with those under 50 cm⁻¹ raised to that. The spread is that of the methods with dispersion. It isn't the whole error, since tunnelling, other paths, anharmonic motion and the other atoms' entropy are left out. None is given where a barrier is too low for the theory, or from a molecule that the method binds by under 3kT. They haven't been checked against measurements, and aren't rates of growth or etching.", "tables": [{"of": "From the gas over the saddle. It's for a free site and an ideal gas at 1 Torr, and holds while adsorbed molecules mostly desorb again. None is given where they would mostly fill the site.", "rates": [{"celsius": 400, "log10_per_second": {"r²SCAN+rVV10": 1.3, "HSE06-D3(BJ)": 0.9, "rev-vdW-DF2": 1.2, "RPBE": -2.5, "ωB97M-V": -3.0}, "spread_in_decades": 4.3}, {"celsius": 550, "log10_per_second": {"r²SCAN+rVV10": 1.4, "HSE06-D3(BJ)": 1.0, "rev-vdW-DF2": 1.3, "RPBE": -1.8, "ωB97M-V": -2.1}, "spread_in_decades": 3.5}, {"celsius": 700, "log10_per_second": {"r²SCAN+rVV10": 1.4, "HSE06-D3(BJ)": 1.1, "rev-vdW-DF2": 1.3, "RPBE": -1.2, "ωB97M-V": -1.6}, "spread_in_decades": 3.0}]}, {"of": "From the adsorbed complex over the saddle. The molecule can desorb instead, so this doesn't rank gases by how readily they react.", "rates": [{"celsius": 400, "log10_per_second": {"r²SCAN+rVV10": 7.4, "HSE06-D3(BJ)": 6.5, "rev-vdW-DF2": 8.0, "RPBE": null, "ωB97M-V": 5.0}, "spread_in_decades": 3.0}, {"celsius": 550, "log10_per_second": {"r²SCAN+rVV10": 8.3, "HSE06-D3(BJ)": 7.6, "rev-vdW-DF2": 8.8, "RPBE": null, "ωB97M-V": 6.3}, "spread_in_decades": 2.5}, {"celsius": 700, "log10_per_second": {"r²SCAN+rVV10": 9.0, "HSE06-D3(BJ)": 8.3, "rev-vdW-DF2": 9.3, "RPBE": null, "ωB97M-V": 7.2}, "spread_in_decades": 2.1}]}, {"of": "Backwards from the path's end over the saddle.", "rates": [{"celsius": 400, "log10_per_second": {"r²SCAN+rVV10": 2.4, "HSE06-D3(BJ)": 0.9, "rev-vdW-DF2": 3.7, "RPBE": 5.0, "ωB97M-V": -2.2}, "spread_in_decades": 5.9}, {"celsius": 550, "log10_per_second": {"r²SCAN+rVV10": 4.2, "HSE06-D3(BJ)": 2.9, "rev-vdW-DF2": 5.2, "RPBE": 6.3, "ωB97M-V": 0.4}, "spread_in_decades": 4.8}, {"celsius": 700, "log10_per_second": {"r²SCAN+rVV10": 5.4, "HSE06-D3(BJ)": 4.4, "rev-vdW-DF2": 6.3, "RPBE": 7.2, "ωB97M-V": 2.2}, "spread_in_decades": 4.1}]}]}, "states": {"about": "All of these are r²SCAN+rVV10's, unless a key names another method. An atom's number is its place in the cell, and a bonded neighbour is any atom within about 1.3 times the sum of the covalent radii, which at a saddle can be a mere contact. Energies count from the surface before the step, with any arriving gas far away. An imaginary wavenumber is from DFT's curvature along a direction that the optimiser's model gave, so its size is a lower limit. A slab's gap and edges are those of the whole thin slab at its k-points, surface states and underside included, so they aren't the material's own. Those points omit Γ, so they can overstate even the slab's gap, and serve only to compare states. Where a molecule has no bound empty level, its LUMO is a state of its box. The dipole is the whole cell's, and is positive where its positive end is on top.", "in_order": [{"state": "the surface before the step", "is": "a minimum", "bonded_neighbours_Å": {"In2": "P3 2.56, In11 2.82, In10 2.82", "P3": "In15 2.56, In14 2.56, In2 2.56"}, "bader_charges_e": {"In2": 0.45, "P3": -0.83}, "gap_eV": {"r²SCAN+rVV10": 1.38, "HSE06-D3(BJ)": 1.7}, "band_edges_from_the_vacuum_eV": {"r²SCAN+rVV10": {"highest_filled": -4.67, "lowest_empty": -3.29}, "HSE06-D3(BJ)": {"highest_filled": -4.77, "lowest_empty": -3.07}}, "dipole_e_Å": 0.25}, {"state": "the arriving gas", "is": "a molecule of CBr₄", "lengths_Å": {"C125–Br126": 1.94}, "bonded_neighbours_Å": {"C125": "Br126 1.94, Br127 1.94, Br129 1.94, Br128 1.94", "Br126": "C125 1.94"}, "bader_charges_e": {"C125": -0.02, "Br126": 0.01}, "homo_lumo_gap_eV": {"r²SCAN+rVV10": 3.76, "HSE06-D3(BJ)": 4.81}}, {"state": "the adsorbed complex", "is": "a minimum off the path, the lowest that was found with the gas whole, which may lie at another site", "energy_eV": -0.76, "lengths_Å": {"C125–Br126": 2.01, "Br126–In2": 2.95, "Br128–P1": 2.85}, "bonded_neighbours_Å": {"P1": "In7 2.56, In6 2.57, In4 2.59", "In2": "P3 2.59, In11 2.81, In10 2.82, Br126 2.95", "C125": "Br127 1.94, Br129 1.95, Br126 2.01, Br128 2.03", "Br126": "C125 2.01, In2 2.95", "Br128": "C125 2.03"}, "bader_charges_e": {"P1": -0.79, "In2": 0.51, "C125": -0.04, "Br126": -0.1, "Br128": -0.03, "sum over the atoms from the gas": -0.23}, "gap_eV": {"r²SCAN+rVV10": 1.28, "HSE06-D3(BJ)": 1.69}, "dipole_e_Å": 0.13, "other_bonds_since_the_reactants": "In2–Br126 formed"}, {"state": "the path's start", "is": "a minimum", "energy_eV": -0.68, "lengths_Å": {"C125–In2": 4.17, "Br126–P3": 3.82, "C125–Br126": 2.01}, "other_bonds_since_the_reactants": "In2–Br126 formed"}, {"state": "the saddle", "is": "a saddle", "energy_eV": -0.1, "lengths_Å": {"C125–In2": 3.63, "Br126–P3": 2.71, "C125–Br126": 2.26}, "angles_deg": {"Br126–C125–In2": 47, "C125–Br126–P3": 175}, "imaginary_wavenumber_per_cm": 80, "bonded_neighbours_Å": {"In2": "Br126 2.66, Br127 3.13, In11 2.79, In10 2.79", "P3": "In15 2.54, In14 2.54, Br126 2.71", "C125": "Br128 1.93, Br129 1.93, Br127 1.98, Br126 2.26", "Br126": "C125 2.26, In2 2.66, P3 2.71"}, "bader_charges_e": {"In2": 0.53, "P3": -0.69, "C125": -0.07, "Br126": -0.15, "sum over the atoms from the gas": -0.42}, "gap_eV": {"r²SCAN+rVV10": 1.36, "HSE06-D3(BJ)": 1.7}, "dipole_e_Å": -0.18, "other_bonds_since_the_reactants": "In2–Br126 and In2–Br127 formed, and In2–P3 parted"}, {"state": "the path's end", "is": "a minimum", "energy_eV": -1.39, "lengths_Å": {"C125–In2": 2.23, "Br126–P3": 2.3, "C125–Br126": 3.45}, "bonded_neighbours_Å": {"In2": "C125 2.23, In10 2.81, In11 2.81, Br126 2.91, Br127 3.13", "P3": "Br126 2.30, In15 2.58, In14 2.59", "C125": "Br128 1.95, Br129 1.96, Br127 1.99, In2 2.23", "Br126": "P3 2.30, In2 2.91"}, "bader_charges_e": {"In2": 0.66, "P3": -0.25, "C125": -0.28, "Br126": -0.4, "sum over the atoms from the gas": -1.01}, "gap_eV": {"r²SCAN+rVV10": 1.37, "HSE06-D3(BJ)": 1.73}, "dipole_e_Å": -0.4, "other_bonds_since_the_reactants": "In2–Br126 and In2–Br127 formed, and In2–P3 parted"}]}, "structures": {"about": "Positions in Å of the reacting groups and the atoms that hold them, with the vacuum along +z. The slab is periodic in its plane, so two bonded atoms may be printed a cell apart. The minima and saddles are r²SCAN+rVV10's.", "the path's start": "In2 8.39 7.35 15.58; P3 8.39 9.93 15.86; In10 6.06 6.27 14.44; In11 10.73 6.30 14.43; In14 6.49 10.32 14.19; In15 10.29 10.30 14.18; C125 8.39 5.26 19.18; Br126 8.41 7.15 18.49; Br127 8.40 3.90 17.72; Br128 9.97 5.05 20.29; Br129 6.79 5.07 20.25", "the saddle": "In2 8.39 6.84 15.62; P3 8.40 10.28 15.89; In10 5.96 6.28 14.36; In11 10.82 6.32 14.36; In14 6.48 10.33 14.22; In15 10.31 10.30 14.22; C125 8.34 6.64 19.25; Br126 8.37 8.37 17.80; Br127 8.40 4.99 18.15; Br128 9.90 6.71 20.38; Br129 6.71 6.67 20.28", "the path's end": "In2 8.39 6.44 16.08; P3 8.40 10.93 15.65; In10 6.09 6.23 14.48; In11 10.70 6.27 14.48; In14 6.38 10.43 14.11; In15 10.40 10.39 14.11; C125 8.38 5.90 18.24; Br126 8.35 9.16 17.12; Br127 8.40 3.93 17.94; Br128 9.97 6.42 19.25; Br129 6.77 6.40 19.23"}, "run_times": ["relaxations with the learned potential PET-MAD and D3(BJ) (124 atoms): 37 s on 8 vCPUs (AMD EPYC).", "search for the step's paths with the learned potential PET-MAD and D3(BJ), 2 runs (129 atoms): 5,979 to 15,996 s each on 16 vCPUs (AMD EPYC).", "search for the lowest product with the learned potential PET-MAD and D3(BJ) (129 atoms): 308 s on 16 vCPUs (AMD EPYC).", "r²SCAN+rVV10 relaxation in our DFT code, with the learned potential PET-MAD choosing the steps, 7 runs (124 to 129 atoms): 76 to 404 s each on 16 vCPUs (AMD EPYC, Intel Xeon).", "r²SCAN+rVV10 single point in our DFT code, with a search for lower electronic states, 10 runs (124 to 129 atoms): 170 to 799 s each on 16 vCPUs (AMD EPYC, Intel Xeon).", "r²SCAN+rVV10 relaxation of a molecule in our DFT code, with the learned potential PET-MAD choosing the steps (5 atoms): 15 s on 8 vCPUs (AMD EPYC).", "r²SCAN+rVV10 single point of a molecule in our DFT code, with a search for lower electronic states (5 atoms): 13 s on 8 vCPUs (AMD EPYC).", "rev-vdW-DF2 single point of a molecule in our DFT code, with a search for lower electronic states (5 atoms): 54 s on 8 vCPUs (Intel Xeon).", "RPBE single point of a molecule in our DFT code, with a search for lower electronic states (5 atoms): 26 s on 8 vCPUs (Intel Xeon).", "HSE06-D3(BJ) single point of a molecule in our DFT code, with a search for lower electronic states (5 atoms): 25 s on 8 vCPUs (AMD EPYC 9755).", "ωB97M-V single point of a molecule in our DFT code, with a search for lower electronic states (5 atoms): 89 s on 8 vCPUs (AMD EPYC 9755).", "rev-vdW-DF2 single point in our DFT code, with a search for lower electronic states, 4 runs (124 to 129 atoms): 137 to 547 s each on 16 vCPUs (AMD EPYC, Intel Xeon).", "RPBE single point in our DFT code, with a search for lower electronic states, 4 runs (124 to 129 atoms): 164 to 253 s each on 16 vCPUs (Intel Xeon).", "HSE06-D3(BJ) single point in our DFT code, with a search for lower electronic states, 3 runs (124 to 129 atoms): 882 to 2,282 s each on 16 vCPUs (AMD EPYC 9R45, Intel Xeon).", "a run of our DFT code that needed more memory, 3 runs (124 to 129 atoms): 777 to 2,548 s each on 16 vCPUs (AMD EPYC, Intel Xeon).", "ωB97M-V single point in our DFT code, with a search for lower electronic states, 3 runs (124 to 129 atoms): 3,692 to 4,132 s each on 32 vCPUs (AMD EPYC 9755, Intel Xeon).", "r²SCAN+rVV10 force constants by finite differences in our DFT code, 6 runs (124 to 129 atoms): 1,310 to 4,733 s each on 16 vCPUs (AMD EPYC, AMD EPYC 9755, Intel Xeon, Intel Xeon 6975P-C).", "r²SCAN+rVV10 force constants by finite differences in our DFT code (5 atoms): 112 s on 8 vCPUs (AMD EPYC 9755).", "r²SCAN+rVV10 search for saddles and their ends in our DFT code, with the learned potential PET-MAD choosing the steps (129 atoms): 2,942 s on 16 vCPUs (Intel Xeon).", "rev-vdW-DF2 single points on 3 structures in our DFT code, with a search for lower electronic states (129 atoms): 1,039 s on 16 vCPUs (Intel Xeon).", "RPBE single points on 3 structures in our DFT code, with a search for lower electronic states (129 atoms): 683 s on 16 vCPUs (Intel Xeon).", "HSE06-D3(BJ) single points on 3 structures in our DFT code, with a search for lower electronic states (129 atoms): 123 s on one H100.", "ωB97M-V single points on 3 structures in our DFT code, with a search for lower electronic states (129 atoms): 339 s on one H100.", "HSE06-D3(BJ) single point in our DFT code, with a search for lower electronic states (129 atoms): 39 s on one H100.", "ωB97M-V single point in our DFT code, with a search for lower electronic states (129 atoms): 109 s on one H100."]}